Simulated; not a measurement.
{"formula": "MnInO3", "space_group": "P6_3cm", "property": "magnetic ground state among collinear orders", "method": {"name": "r²SCAN+U (U = 1.7 eV on Mn)", "program": "dft", "known_error": "On oxides and halides with a U in our tests, it told rightly whether a magnet has a net moment or is an antiferromagnet in 158 of 184, missed measured ordered moments by 0.3 μB on average, and gave an order to 10 of 11 that really have none. Its competing phases and elements may have used one too. Put on one zero, their energies agreed within 0.13 meV per atom in nine of ten, but about one magnetic run in fifty ended in another state."}, "notes": ["The moments are spins alone, and a site's is that within a sphere whose radius is about 0.4 of its atom's shortest bond.", "A label such as O3 counts that element's sites, in the structure's order.", "In our tests on oxides, the gap in r²SCAN with a U missed measured ones by 0.5 eV on average, and was about as often too wide as too narrow."], "caution": "Some of these results are doubtful; see the notes after them.", "values": {"magnetic_order": "ferrimagnetic", "kind_of_order_is_decided_in_this_method": false, "net_moment_μB_per_formula_unit": 1.33, "magnetisation_T": 0.27, "site_moments_μB": {"Mn": [3.27, -3.21], "O3": [0.03, -0.03]}, "list_of_orders": [{"order": "the ground state's order (spins opposed in 2/3 of the Mn–Mn pairs at 3.42 Å, 2/3 at 3.44 Å, none at 5.93 Å and 4/9 at 6.07 Å)", "energy_meV_per_magnetic_atom": -37}, {"order": "spins opposed in 2/3 of the Mn–Mn pairs at 3.42 Å, 2/3 at 3.44 Å, none at 5.93 Å and 5/9 at 6.07 Å", "energy_meV_per_magnetic_atom": -36}, {"order": "spins opposed in 2/3 of the Mn–Mn pairs at 3.42 Å, 2/3 at 3.44 Å, 2/3 at 5.93 Å and 2/3 at 6.07 Å", "energy_meV_per_magnetic_atom": -34}, {"order": "spins opposed in 2/3 of the Mn–Mn pairs at 3.42 Å, none at 3.44 Å, 2/3 at 5.93 Å and 2/9 at 6.07 Å", "energy_meV_per_magnetic_atom": -18.5}, {"order": "parallel spins", "energy_meV_per_magnetic_atom": 0}]}, "structure": {"cell": {"a": 5.912, "c": 11.479}, "sites": [["Mn", "6c", 0.3347, 0, 0], ["In", "2a", 0, 0, 0.2281], ["In", "4b", "1/3", "2/3", 0.2633], ["O", "2a", 0, 0, 0.0259], ["O", "4b", "1/3", "2/3", 0.4832], ["O", "6c", 0.3098, 0, 0.8348], ["O", "6c", 0.3589, 0, 0.1646]], "relaxed_in": "r²SCAN+U (U = 1.7 eV on Mn)", "starting_structure": "a calculated one from the Materials Project"}, "measured": ["The measured magnetic order is antiferromagnetic, with a magnetic cell doubled along c, at 1.5 K, by neutron diffraction, on a powder (Fabrèges et al., arXiv:1105.3640, 2011).", "The measured ordered moment of its Mn atoms is 3.25 μB, at 1.5 K, by neutron diffraction, on a powder (Fabrèges et al., arXiv:1105.3640, 2011).", "A real order can be non-collinear, or repeat over a longer distance than any of the few arrangements that are calculated.", "An ordered moment that is measured by neutrons includes the orbital part, and in an antiferromagnet is lowered by zero-point fluctuations of the spins, while a calculated one is the spin within a sphere."], "ground_state": {"method": "r²SCAN+U", "program": "dft", "energy_above_hull_meV_per_atom": 0}, "notes_on_the_results": {"notes": ["By their coarse meshes of k-points, the list's energies can be several meV off.", "The magnetic order is undecided, since the lowest states are too close to rank with confidence. One of them has opposed spins and no net moment, and the values are for another. Spins are opposed in 2/3 of the Mn–Mn pairs at 3.41 Å and in 2/3 at 3.43 Å.", "This is the lowest state found from 13 collinear starts. The list's distances and energies, per Mn, are from rougher runs with fewer k-points, on the structure relaxed from parallel spins. With the two compared states relaxed and with the full k-points, this state lies 39 meV per Mn below parallel spins. The list leaves out further states, from −17.9 up. In the list, the state at 0 is a metal.", "The electrons with a U may settle in several states, and this is the lowest that a search found in this cell."]}}